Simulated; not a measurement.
{"formula": "TiSi0.75B0.25", "space_group": "Pnma", "property": "random alloy", "of": {"alloy": "TiSi1-xBx", "x": 0.25}, "method": {"name": "r²SCAN on a special quasirandom cell of 64 atoms, at 0 K and without the entropy of mixing", "program": "The DFT code, and icet 4.0 for the arrangement", "known_error": "We have no test on such alloys, and in our tests on eight alloys of two metals, the mixing energy missed the measured or fitted one by 17 meV per atom on average, and by 48 in Cu–Au."}, "notes": ["Neither end member was found to have moments, and the cell was calculated without spin.", "Our list of phases has no other structure of this formula, so none was compared."], "structure": {"cell": {"a": 6.492, "b": 3.452, "c": 4.901}, "sites": [["Ti", "4c", 0.1761, 0.25, 0.1234], [{"Si": 0.75, "B": 0.25}, "4c", 0.0401, 0.25, 0.6335]], "relaxed_in": "r²SCAN", "starting_structure": "one between the relaxed TiSi and TiB, both begun in the structure of TiSi, which is a calculated one from the Materials Project"}, "values": {"mixing_energy_meV_per_atom": 72.5, "interaction_parameter_eV_per_shared_site": 0.774, "formation_energy_eV_per_atom": -0.748, "density_g_per_cm3": 4.33, "volume_Å3_per_atom": 13.73, "volume_above_vegards_law_percent": 0.8}, "ground_state": {"method": "r²SCAN", "program": "dft", "energy_above_hull_meV_per_atom": 121}, "notes_on_the_results": {"notes": ["Among measured and predicted phases the hull is of Ti5Si4 (P4_12_12), TiSi (Pnma) and TiB2 (P6/mmm), and lies 48 meV per atom below the end members in this structure, from which the mixing energy is taken.", "The mixing energy takes the end members on the cell's own k-points, and would be 72.9 meV per atom with them on their usual meshes. In our tests on small cells of metals, the k-points left errors of up to 4 meV per atom in the mixing energy.", "The structure is the supercell's average, in TiSi's symmetry, and the atoms lie up to 0.22 Å from its sites. A learned potential took the relaxation's first steps, and DFT finished it.", "The formation energy is relative to ω-Ti (lower in r²SCAN than its usual form), α-rhombohedral B and diamond Si."]}, "run_times": {"this_property": ["r²SCAN single point, 13 runs (8 atoms): from 7 s (360 k-points, light settings) to 29 s (960 k-points) on 4 vCPUs, summing to 2.7 min.", "r²SCAN single point (64 atoms, 120 k-points): 3.2 min on 16 vCPUs (AMD EPYC).", "r²SCAN relaxation, 4 runs (8 atoms): from 7 s (200 k-points, 3 steps) to 27 s (700 k-points, 4 steps) on 4 vCPUs, summing to 58 s.", "r²SCAN relaxation, 2 runs: 8 s (8 atoms, 432 k-points, 7 steps) and 3.5 min (64 atoms, 4×4×4 k-mesh, 4 steps) on 16 vCPUs (AMD EPYC).", "r²SCAN single point with band energies, 4 runs (8 atoms, 360 k-points): from 10 s (bands at 40 k-points) to 26 s (bands at 970 k-points) on 4 vCPUs, summing to 72 s.", "r²SCAN single point with band energies (8 atoms, 500 k-points, bands at 420 k-points): 8 s on 16 vCPUs (AMD EPYC).", "The learned potential PET-MAD, first guess at the structure, which DFT may not use (8 atoms): 12 s on 4 vCPUs (AMD EPYC).", "The learned potential PET-MAD, relaxations of the shaken end members, with the choice of their supercell (64 atoms): 29 s on 4 vCPUs (Intel Xeon).", "icet and the learned potential PET-MAD, search for a special quasirandom structure, and its relaxation to start DFT from (64 atoms): 27 s on 4 vCPUs (Intel Xeon).", "Together these used 2.3 vCPU-hours.", "Its runs, timed or not, include those on its pure end members."]}}